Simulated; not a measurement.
{"formula": "SrBi(BO3)2", "space_group": "C2/c", "property": "phonon spectrum", "method": {"name": "harmonic phonons by finite displacements in r²SCAN", "program": "Our DFT code for the forces and phonopy 4.13 for the dynamical matrices, with our own scripts for the force constants, their interpolation and the sums", "known_error": "In our tests of r²SCAN, 11 of 136 crystals with a measured structure had an imaginary mode, and in 7 crystals whose lowest mode was at 20i to 73i cm⁻¹, VASP's lay within 9 cm⁻¹ of it. Those tests had phonopy's usual interpolation, and not this one, which hasn't been tested against measurement. It's least sure for the softest sound waves, which it can make too stiff or too soft, above all in layers, chains or molecules."}, "notes": ["The force constants are from frozen waves at 6 distinct wavevectors, on a superlattice that is at least 13 Å across.", "The electrons are smeared by 0.15 eV, which weakens any anomaly that comes from the Fermi surface.", "The zone's boundary is listed only where a wave doubles the cell.", "In a metal an imaginary mode can depend on the functional: in our test on a compound without moments, one of about 70i cm⁻¹ in r²SCAN was a real 75 in PBEsol.", "The k-points can move a metal's low modes far: in our tests a denser mesh raised one by half in one metal, and made a large imaginary one real in another.", "A negative frequency is an imaginary one.", "Wavevectors q are in the reciprocal axes of the conventional cell.", "The vibrations are calculated without spin–orbit coupling, which can shift them with such heavy atoms."], "caution": "Some of these results are doubtful; see the notes after them.", "values": {"has_imaginary_modes": true, "most_imaginary_frequency_cm-1": -270, "most_imaginary_at": "q = (1, 0, 1/2)", "highest_frequency_cm-1": 1306, "optical_frequencies_at_gamma_cm-1": [58, 72, 92, 95, 104, 106, 109, 116, 121, 134, 135, 136, 144, 145, 160, 169, 171, 182, 182, 221, 236, 243, 244, 253, 260, 262, 267, 284, 289, 294, 296, 343, 375, 534, 547, 557, 567, 599, 609, 609, 622, 701, 709, 716, 718, 928, 934, 936, 937, 1166, 1167, 1175, 1180, 1196, 1273, 1274, 1288], "frequencies_at_zone_boundary_cm-1": {"q = (1, 0, 1/2)": [-270, -270, 65, 65, 89, 89, 97, 97, 107, 107, 122, 122, 127, 127, 135, 135, 156, 156, 163, 163, 183, 183, 199, 199, 238, 238, 250, 250, 271, 271, 318, 318, 326, 326, 342, 342, 541, 541, 557, 557, 570, 570, 576, 576, 712, 712, 716, 716, 922, 922, 929, 929, 1104, 1104, 1159, 1159, 1262, 1262, 1300, 1300], "q = (1, 0, 0)": [-258, -218, 45, 56, 79, 85, 96, 98, 101, 102, 117, 128, 132, 138, 144, 151, 155, 158, 158, 160, 179, 181, 193, 198, 224, 231, 257, 260, 270, 282, 284, 286, 334, 334, 340, 365, 538, 549, 550, 558, 568, 569, 578, 578, 704, 707, 714, 725, 917, 924, 928, 934, 1095, 1111, 1154, 1160, 1253, 1277, 1291, 1292], "q = (1/2, 1/2, 1/2)": [-82, 30, 59, 63, 72, 74, 82, 91, 103, 107, 108, 114, 132, 137, 142, 145, 154, 154, 166, 167, 184, 193, 211, 214, 231, 244, 255, 260, 267, 275, 278, 284, 311, 323, 336, 352, 547, 548, 551, 557, 575, 576, 603, 616, 710, 712, 713, 719, 926, 926, 932, 936, 1134, 1138, 1174, 1176, 1245, 1269, 1281, 1296], "q = (1/2, 1/2, 0)": [-32, 45, 53, 66, 67, 76, 96, 98, 116, 117, 123, 124, 129, 134, 138, 142, 153, 158, 166, 169, 173, 185, 210, 220, 235, 237, 258, 259, 265, 274, 276, 291, 295, 316, 338, 363, 546, 549, 550, 557, 575, 579, 608, 612, 703, 707, 717, 721, 925, 927, 934, 936, 1126, 1135, 1175, 1176, 1227, 1276, 1286, 1292], "q = (0, 0, 1/2)": [45, 45, 62, 62, 69, 69, 90, 90, 106, 106, 111, 111, 124, 124, 144, 144, 150, 150, 169, 169, 192, 192, 235, 235, 237, 237, 261, 261, 266, 266, 280, 280, 302, 302, 342, 342, 542, 542, 561, 561, 609, 609, 612, 612, 710, 710, 714, 714, 932, 932, 935, 935, 1167, 1167, 1178, 1178, 1239, 1239, 1283, 1283]}, "dispersion_cm-1": {"(ζ, 0, 0)": {"ζ = 0": [0, 0, 0, 58, 72, 92, 95, 104, 106, 109, 116, 121, 134, 135, 136, 144, 145, 160, 169, 171, 182, 182, 221, 236, 243, 244, 253, 260, 262, 267, 284, 289, 294, 296, 343, 375, 534, 547, 557, 567, 599, 609, 609, 622, 701, 709, 716, 718, 928, 934, 936, 937, 1166, 1167, 1175, 1180, 1196, 1273, 1274, 1288], "ζ = 1/2*": [-116, 10, 62, 68, 73, 83, 89, 100, 101, 109, 116, 120, 133, 137, 140, 150, 151, 160, 163, 168, 175, 181, 187, 214, 232, 237, 244, 257, 273, 276, 285, 288, 306, 329, 350, 351, 541, 543, 555, 563, 584, 596, 597, 597, 703, 707, 716, 721, 926, 927, 933, 934, 1131, 1138, 1172, 1174, 1223, 1278, 1286, 1288], "ζ = 1": [-258, -218, 45, 56, 79, 85, 96, 98, 101, 102, 117, 128, 132, 138, 144, 151, 155, 158, 158, 160, 179, 181, 193, 198, 224, 231, 257, 260, 270, 282, 284, 286, 334, 334, 340, 365, 538, 549, 550, 558, 568, 569, 578, 578, 704, 707, 714, 725, 917, 924, 928, 934, 1095, 1111, 1154, 1160, 1253, 1277, 1291, 1292]}, "(0, ζ, 0)": {"ζ = 0": [0, 0, 0, 58, 72, 92, 95, 104, 106, 109, 116, 121, 134, 135, 136, 144, 145, 160, 169, 171, 182, 182, 221, 236, 243, 244, 253, 260, 262, 267, 284, 289, 294, 296, 343, 375, 534, 547, 557, 567, 599, 609, 609, 622, 701, 709, 716, 718, 928, 934, 936, 937, 1166, 1167, 1175, 1180, 1196, 1273, 1274, 1288], "ζ = 1/2*": [-127, 34, 52, 57, 61, 82, 96, 99, 102, 113, 120, 120, 131, 140, 143, 153, 153, 155, 164, 171, 175, 176, 185, 205, 233, 234, 253, 260, 265, 276, 285, 285, 303, 319, 339, 371, 542, 550, 552, 557, 585, 590, 592, 601, 702, 708, 716, 722, 922, 929, 930, 934, 1130, 1148, 1161, 1165, 1232, 1274, 1283, 1291], "ζ = 1": [-258, -218, 45, 56, 79, 85, 96, 98, 101, 102, 117, 128, 132, 138, 144, 151, 155, 158, 158, 160, 179, 181, 193, 198, 224, 231, 257, 260, 270, 282, 284, 286, 334, 334, 340, 365, 538, 549, 550, 558, 568, 569, 578, 578, 704, 707, 714, 725, 917, 924, 928, 934, 1095, 1111, 1154, 1160, 1253, 1277, 1291, 1292]}, "(0, 0, ζ)": {"ζ = 0": [0, 0, 0, 58, 72, 92, 95, 104, 106, 109, 116, 121, 134, 135, 136, 144, 145, 160, 169, 171, 182, 182, 221, 236, 243, 244, 253, 260, 262, 267, 284, 289, 294, 296, 343, 375, 534, 547, 557, 567, 599, 609, 609, 622, 701, 709, 716, 718, 928, 934, 936, 937, 1166, 1167, 1175, 1180, 1196, 1273, 1274, 1288], "ζ = 1/4*": [28, 29, 58, 59, 69, 79, 90, 101, 107, 115, 116, 118, 123, 126, 138, 144, 149, 157, 169, 171, 187, 187, 227, 228, 244, 245, 256, 260, 265, 267, 278, 288, 296, 300, 339, 361, 537, 546, 558, 565, 601, 610, 611, 618, 704, 710, 714, 717, 929, 934, 935, 936, 1166, 1167, 1177, 1179, 1211, 1263, 1279, 1285], "ζ = 1/2": [45, 45, 62, 62, 69, 69, 90, 90, 106, 106, 111, 111, 124, 124, 144, 144, 150, 150, 169, 169, 192, 192, 235, 235, 237, 237, 261, 261, 266, 266, 280, 280, 302, 302, 342, 342, 542, 542, 561, 561, 609, 609, 612, 612, 710, 710, 714, 714, 932, 932, 935, 935, 1167, 1167, 1178, 1178, 1239, 1239, 1283, 1283]}}, "density_of_states": {"bin_width_cm-1": 100, "percent_of_modes": [11, 24, 16, 7, 0, 11, 2, 7, 0, 7, 0, 7, 7, 0], "percent_imaginary": 2.2}, "mean_frequency_cm-1": null, "zero_point_energy_meV_per_atom": null, "vibrational_entropy_J_per_K_mol_atoms": null, "isochoric_heat_capacity_J_per_K_mol_atoms": null}, "structure": {"cell": {"a": 8.777, "b": 9.703, "c": 6.547, "beta": 107.91}, "sites": [["Sr", "4e", 0, 0.1153, 0.25], ["Bi", "4e", 0, 0.6731, 0.25], ["B", "8f", 0.2266, 0.4055, 0.2261], ["O", "8f", 0.1112, 0.3187, 0.1081], ["O", "8f", 0.1213, 0.14, 0.6591], ["O", "8f", 0.2111, 0.4545, 0.7452]], "relaxed_in": "r²SCAN", "starting_structure": "a calculated one from the Alexandria database"}, "ground_state": {"method": "r²SCAN", "program": "our DFT code", "energy_above_hull_meV_per_atom": 63, "magnetic_order": "none"}, "notes_on_the_results": {"notes": ["For the interpolation, each force constant is shared among its pair's periodic images, with weights that fall as the seventh power of their distance, and the shares are then adjusted to meet Born and Huang's conditions of rotational invariance and zero stress. That leaves the modes at the superlattice's own wavevectors as they were calculated.", "The imaginary modes weren't calculated again with more k-points, although too few can make one where the bands are steep.", "There are imaginary modes at 4 of the 6 wavevectors that were calculated. The lowest calculated mode is 270i cm⁻¹ at q = (1, 0, 1/2). It has 92% of its kinetic energy on O. O moves furthest. So the crystal, as calculated, would distort at 0 K.", "The sums over the modes don't count as values, since they need every mode to be real. With every imaginary mode, which is 2.2% of all, taken as a real one of the same size, the sums over the zone give a mean frequency of 456 cm⁻¹, a zero-point energy of 84.7 meV per atom, and at 298 K an entropy of 20.9 and a heat capacity of 17.1 J/(K·mol of atoms). The lowest gap in the spectrum runs from 375 to 534 cm⁻¹.", "It's calculated as a metal, without LO–TO splitting, so if the real crystal has a gap, the top of each band of modes may be too low.", "The dispersion's lines are in the reciprocal axes of the conventional cell, and run from Γ up to the wave that doubles the primitive cell. A point with * is interpolated, which is least sure for the lowest branches, and can make a real mode imaginary, or an imaginary one real.", "The remaining notes are on the crystal's structure and ground state.", "By the formula's charges, its Bi has a partly filled s shell, so in the real crystal those ions may split into two valences and open a gap. In our tests BaBiO₃, SrBiO₃ and BiO₂ were metals with one Bi site, but had gaps in lower forms with two."]}, "run_times": {"this_property": ["Our DFT code, r²SCAN single point, 139 runs: from 12 s (20 atoms, 192 k-points) to 75 s (40 atoms, 96 k-points) on 16 vCPUs (AMD EPYC), summing to 93 min.", "phonopy, phonon spectrum and thermal properties from given force constants (20 atoms): 3 s on 4 vCPUs (Intel Xeon).", "phonopy, phonon spectrum and thermal properties from given force constants (20 atoms): 8 s on 1 vCPU (Intel Xeon).", "phonopy, phonon density of states from given force constants (20 atoms): 2 s on 1 vCPU (Intel Xeon).", "phonopy, phonon dispersion from given force constants (20 atoms): 1 s on 1 vCPU (Intel Xeon).", "Together these used 25 vCPU-hours."]}}